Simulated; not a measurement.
{"formula": "Cs3TlSe3", "space_group": "C2/m", "property": "electric field gradients and quadrupole couplings", "method": {"name": "r²SCAN+rVV10", "program": "dft", "known_error": "In our tests on 74 crystals, 83 quadrupole couplings of various elements lay typically 10% from the measured ones, and within 25% four times in five, though small ones can be far off."}, "notes": ["The gradients are for atoms at rest. Vzz is the tensor's principal value of largest size. A coupling is the size of eQVzz/h, for the isotope's tabulated quadrupole moment Q (Stone, IAEA, INDC(NDS)-0833, 2021). A site's number counts its element's sites in the structure's order.", "Spin–orbit coupling is left out, which can move the gradients at and beside Tl. In our tests it moved some heavy elements' by next to nothing, and Bi's in Bi₂Se₃ by over half.", "We haven't compared a gradient at Tl with measurement, so the known error doesn't cover it.", "The remaining notes are on the crystal's structure and ground state.", "The gap in r²SCAN+rVV10 is typically 20 to 30% too narrow, by our tests."], "caution": "Some of these results are doubtful; see the notes after them.", "values": {"sites": {"Cs1": {"Vzz_1e21_V_per_m2": -3.17, "asymmetry": 0.46, "Vzz_axis": "towards a neighbouring Se", "isotope": "133Cs", "quadrupole_coupling_size_MHz": 0.263, "highest_NQR_line_MHz": 0.055}, "Cs2": {"Vzz_1e21_V_per_m2": 5.88, "asymmetry": 0.77, "Vzz_axis": "along b", "isotope": "133Cs", "quadrupole_coupling_size_MHz": 0.487, "highest_NQR_line_MHz": 0.098}, "Cs3": {"Vzz_1e21_V_per_m2": -4.32, "asymmetry": 0.83, "Vzz_axis": "along a", "isotope": "133Cs", "quadrupole_coupling_size_MHz": 0.358, "highest_NQR_line_MHz": 0.071}, "Tl": {"Vzz_1e21_V_per_m2": 23.4, "asymmetry": 0.6}, "Se1": {"Vzz_1e21_V_per_m2": -22.6, "asymmetry": 0.69}, "Se2": {"Vzz_1e21_V_per_m2": 33.2, "asymmetry": 0.1}}}, "structure": {"cell": {"a": 9.723, "b": 14.216, "c": 8.593, "beta": 102.34}, "sites": [["Cs", "4g", 0, 0.1699, 0], ["Cs", "4h", 0, 0.2453, 0.5], ["Cs", "4i", 0.3903, 0, 0.1509], ["Tl", "4i", 0.1757, 0, 0.6564], ["Se", "4i", 0.1052, 0, 0.3315], ["Se", "8j", 0.2009, 0.3476, 0.2142]], "relaxed_in": "r²SCAN+rVV10", "starting_structure": "a calculated one from the Open Quantum Materials Database"}, "ground_state": {"method": "r²SCAN+rVV10", "program": "dft", "energy_above_hull_meV_per_atom": 6, "magnetic_order": "none"}, "notes_on_the_results": {"notes": ["Where the asymmetry is near 1, Vzz's sign and axis say little.", "The remaining notes are on the crystal's structure and ground state.", "The crystal lies 6 meV per atom above another structure of this formula, one built by analogy with a form of Cs₃GaSe₃, in space group P2_1/c."]}, "run_times": {"this_property": ["r²SCAN+rVV10 single point with electric field gradients (14 atoms, 80 k-points): 11 s on 16 vCPUs (Intel Xeon)."]}}